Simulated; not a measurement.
{"formula": "Y7Ru2Bi2", "space_group": "Imm2", "property": "magnetic moments under pressure", "method": {"name": "r²SCAN, from cells of slightly less and more volume with the shape and atoms relaxed, at 0 K", "program": "dft", "known_error": "In our tests of r²SCAN on three strongly magnetic metals, the net moment's fall with pressure was within 12% of the measured one in two of them, but three times too small in YFe₂, and in 29 crystals whose d ln m/d ln V was 1 or more, another meta-GGA found no magnetic order in half, and typically differed by a factor of two in the rest."}, "notes": ["The values leave out spin–orbit coupling.", "The remaining notes are on the crystal's structure and ground state.", "r²SCAN can give a metal moments that are too large, or that the real one lacks, and can choose the wrong order."], "structure": {"cell": {"a": 4.059, "b": 15.873, "c": 9.402}, "sites": [["Y", "2a", 0, 0, 0], ["Y", "4d", 0, 0.1305, 0.4122], ["Y", "4d", 0, 0.314, 0.6181], ["Y", "4d", 0, 0.3511, 0.257], ["Ru", "4d", 0, 0.2415, 0.9301], ["Bi", "2a", 0, 0, 0.6668], ["Bi", "2b", 0, 0.5, 0.7561]], "relaxed_in": "r²SCAN", "starting_structure": "a calculated one from the Alexandria database"}, "values": {"log_moment_slope_with_log_volume": 0.13, "hydrostatic_bulk_modulus_GPa": 66.4}, "ground_state": {"method": "r²SCAN", "program": "dft", "energy_above_hull_meV_per_atom": 82, "magnetic_order": "antiferromagnetic"}, "notes_on_the_results": {"notes": ["With 2% less and more volume (steps of 0.02 in ln V), and the shape and atoms relaxed, in the same magnetic order, the pressure changes by +1.38 and −1.27 GPa, which is a bulk modulus of 66.4 GPa. Each 1% of volume changes a by 0.24%, b by 0.36% and c by 0.40%.", "The integral of the spin density's size, which is 0.27 μB per atom, changes by −0.34% when squeezed and by +0.17% when stretched, so d ln m/d ln V is 0.13."]}, "run_times": {"this_property": ["r²SCAN relaxation in a fixed cell, 8 runs (22 atoms, 144 k-points, spin-polarised): from 3.4 min (4 steps) to 6.3 min (3 steps) on 16 vCPUs (Intel Xeon), summing to 35 min."]}}